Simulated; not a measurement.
{"formula": "Be2Si2As3P", "space_group": "C2", "property": "lattice thermal conductivity", "of": {"temperature_K": 600}, "method": {"name": "the phonons' Boltzmann equation with three-phonon, four-phonon and isotope scattering, and wave-like tunnelling between branches, on forces from r²SCAN", "program": "The DFT code, phono3py 4.13 and FourPhonon 1.3, with our own scripts for the force constants", "known_error": "In our test of r²SCAN near 300 K on 44 crystals that are bonded in three dimensions, it lay typically 13% above single crystals' measured values and 50% above polycrystals', and one in ten was off by a factor of 2."}, "notes": ["As and P are ordered here on sites with like surroundings, over which a real sample may mix them at random. The conductivity is the ordered model's. Scattering by disorder is left out, so the disordered alloy's may be several times lower, above all where it mixes unlike masses.", "The conductivity is a mean over directions, for the perfect lattice as it is at 0 K, whether or not that survives to this temperature.", "The force constants were fitted to the forces in 178 randomly displaced supercells, with Born charges found by perturbation theory with r²SCAN.", "The strongest bonds set the cubic forces' share, which says little of a loosely held atom.", "The carriers' medians are weighted by the heat that each mode carries, and that of the free path needn't be the product of the other two. These medians follow whichever modes still carry the heat, so more scattering can raise them.", "Branches are counted from the lowest at each wavevector.", "The phonons' mesh has 1,210 wavevectors, and a listed mode's share of the heat is that of all its equivalent wavevectors together. The modes nearest Γ also stand for the longer waves that the mesh misses, so their shares, and those of the lowest frequencies, depend on the mesh.", "The grains' walls are taken to scatter every phonon. The values by axis within one grain have the bulk crystal's tunnelling.", "An element's sites are numbered in the order in which the structure lists them.", "Wavevectors q are in the reciprocal axes of the conventional cell.", "The remaining notes are on the crystal's structure and ground state.", "The gap in r²SCAN is typically 20 to 30% too narrow, by our tests."], "structure": {"cell": {"a": 11.766, "b": 5.283, "c": 5.275, "beta": 116.52}, "sites": [["Be", "4c", 0.1219, 0, 0.8638], ["Si", "4c", 0.1232, 0.5138, 0.379], ["As", "2a", 0, 0.2419, 0], ["As", "4c", 0.25, 0.2577, 0.7682], ["P", "2b", 0, 0.7697, 0.5]], "relaxed_in": "r²SCAN", "starting_structure": "a calculated one from the Open Quantum Materials Database"}, "values": {"conductivity_W_per_m_K": 37, "conductivity_by_axis_W_per_m_K": {"a": 38, "b": 37, "c": 36}, "isotopically_pure_conductivity_W_per_m_K": 37, "conductivity_in_100_nm_grains_W_per_m_K": 13, "conductivity_by_axis_within_one_100_nm_grain_W_per_m_K": {"a": 14, "b": 13, "c": 13}, "frequency_below_which_heat_is_carried_in_100_nm_grains_cm-1": {"50%": 101, "90%": 170}, "percent_of_heat_by_the_lowest_three_branches_in_100_nm_grains": 72, "lattice_thermal_diffusivity_mm2_per_s": 17, "isochoric_heat_capacity_MJ_per_m3_K": 2.13, "heat_carriers": {"median_free_path_nm": 250, "median_speed_km_per_s": 3.5, "median_lifetime_ps": 65, "percent_of_heat_capacity_that_carries_half_the_heat": 1.5}, "frequency_below_which_heat_is_carried_cm-1": {"50%": 79, "90%": 139}, "percent_of_heat_by_frequency_cm-1": {"0 to 40": 15, "40 to 60": 15, "60 to 80": 22, "80 to 100": 22, "100 to 120": 12, "120 to 140": 4, "140 to 160": 3, "160 to 180": 4, "over 180": 2}, "percent_of_heat_by_branch": {"1": 38, "2": 30, "3": 19, "4": 1, "5": 2, "6": 2, "7 to 24": 7}, "modes_that_carry_the_most_heat": [{"branch": 3, "at": "q = (0, 1/11, 0)", "equivalent_wavevectors": 2, "frequency_cm-1": 37, "speed_km_per_s": 6.3, "lifetime_ps": 270, "percent_of_heat": 2.4}, {"branch": 3, "at": "q = (1/5, 0, 0)", "equivalent_wavevectors": 2, "frequency_cm-1": 41, "speed_km_per_s": 6.4, "lifetime_ps": 200, "percent_of_heat": 1.9}, {"branch": 1, "at": "q = (1/5, 1/11, 0)", "equivalent_wavevectors": 4, "frequency_cm-1": 31, "speed_km_per_s": 3.5, "lifetime_ps": 380, "percent_of_heat": 1.8}, {"branch": 1, "at": "q = (0, 1/11, 1/11)", "equivalent_wavevectors": 4, "frequency_cm-1": 32, "speed_km_per_s": 3.6, "lifetime_ps": 320, "percent_of_heat": 1.6}, {"branch": 3, "at": "q = (0, 1/11, 1/11)", "equivalent_wavevectors": 4, "frequency_cm-1": 60, "speed_km_per_s": 6.8, "lifetime_ps": 68, "percent_of_heat": 1.2}, {"branch": 3, "at": "q = (1/5, 1/11, 0)", "equivalent_wavevectors": 4, "frequency_cm-1": 59, "speed_km_per_s": 6.6, "lifetime_ps": 65, "percent_of_heat": 1.1}, {"branch": 1, "at": "q = (1/5, 1/11, −1/11)", "equivalent_wavevectors": 4, "frequency_cm-1": 33, "speed_km_per_s": 3.6, "lifetime_ps": 200, "percent_of_heat": 1.1}, {"branch": 1, "at": "q = (0, 0, 1/11)", "equivalent_wavevectors": 2, "frequency_cm-1": 25, "speed_km_per_s": 4.3, "lifetime_ps": 240, "percent_of_heat": 1.0}], "heat_capacity_weighted_anharmonic_linewidth_percent_of_frequency": 0.76, "cubic_forces_at_classical_thermal_displacements_percent_of_harmonic": 21, "four_phonon_percent_of_heat_carrying_phonons_scattering": 15, "tunnelling_percent_of_conductivity": 0}, "ground_state": {"method": "r²SCAN", "program": "dft", "energy_above_hull_meV_per_atom": 4, "magnetic_order": "none"}, "notes_on_the_results": {"notes": ["The conductivity would be 20% higher without four-phonon scattering, and unchanged in the relaxation-time approximation.", "Our own correction for the longest sound waves, which phono3py's mesh samples poorly, gives 9% of the conductivity.", "By the fitted force constants, the lowest optical mode at Γ is 138 cm⁻¹, moving the atoms mostly along b, with 77% of its kinetic energy on As (40% on As1 and 37% on As2) and 13% on Si; and the lowest mode of the waves that double the cell, at q = (1/2, 1/2, 1/2), is 97 cm⁻¹, with 82% of its kinetic energy on As (81% on As2) and 13% on Si.", "A separate calculation of its harmonic spectrum, by frozen waves, found no imaginary mode at its own wavevectors."]}, "run_times": {"this_property": ["Drawing of randomly displaced supercells: 1 s on 4 vCPUs (AMD EPYC).", "r²SCAN single point, 114 runs: from 11 s (24 atoms, 12 k-points) to 30 s (40 atoms, 9 k-points) on 4 vCPUs (AMD EPYC), summing to 38 min.", "r²SCAN single point, 68 runs: from 8 s (32 atoms, 16 k-points) to 19 s (40 atoms, 3×3×3 k-mesh) on 16 vCPUs (AMD EPYC), summing to 13 min.", "r²SCAN DFPT permittivity and Born charges with their ground state (8 atoms, 147 k-points, 9×9×9 k-mesh for the density and further k-points of its own for the field's response): 72 s on 16 vCPUs (AMD EPYC).", "phono3py and FourPhonon, phonon Boltzmann transport with three-phonon scattering and randomly sampled four-phonon processes, after a fit of force constants to given forces (8 atoms, 1,210 three-phonon q-points): 4.3 min on 16 vCPUs (AMD EPYC).", "Together these used 7.3 vCPU-hours."]}}